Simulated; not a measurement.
{"series": "a molecule that takes the H off one passivated site (at H109, a dangling bond on Si, backed by two Si and one Ge (a model of the Pb1 centre)) in a stack of SiO₂ on strained Si₀.₇₅Ge₀.₂₅(001), by the molecule", "what_changes": "the molecule", "about": "These values are gathered from the members' own records, and the series may have further members that aren't given here. A pair of members is compared in the methods that have both. The methods disagree on it if two put it in opposite orders, each by more than any stated margin, and it's otherwise too close to tell if one is within that margin. Signs are counted likewise. A percentage is null where the mean size is within the margin. Agreement between methods doesn't show that they're right.", "quantities": [{"quantity": "the barrier from the start, in eV", "methods_and_checks": [{"for": ["HCl", "HF"], "about": "Plane-wave PAW DFT, with waves that fade out about a cutoff of 510 eV and end at 561, the one k-point (¼, ¼, ¼) and 0.01 eV of Gaussian smearing. A learned potential proposed each route, and r²SCAN and HSE06 each relaxed its ends and its elastic band, unless a member's note says otherwise. The other hybrids are single points on HSE06's path, and the other functionals on r²SCAN's. Each member has its own lowest route, so the partner atoms can differ, as well as what the series changes. A route has a start and an end. Each is this route's own local minimum, with the reactants or the products side by side, and their lowest form can lie well under it. A site alone was relaxed once from the clean stack's structure, with no search for lower forms. Against 10 measured activation energies of H₂'s reaction with dangling bonds and of the H's loss, with zero-point terms, HSE06 was 0.35 eV off on average (16% of their size). That missed our marks, but beat predicting no change between like cases. The others' mean misses were: HISS 0.36 eV (17%), r²SCAN 0.39 eV (18%). At the Si and Ge of a channel, its barriers counted from H₂ in the gas were on average 0.33 eV too low (21%), and its energies to free an H atom 0.48 eV too high (18%). Some of the measured barriers count from H₂ dissolved in the oxide, which could move that first error by 0.1 eV (6%) either way. Those are all in Si, SiGe, SiC or SiO₂, and no other material's, passivant's or step's energy was checked. On SiO₂ on strained Si₀.₇₅Ge₀.₂₅(001): The disorder of so small a cell leaves a built-in field of about 0.5 V/nm in the film, in HSE06, which shifts its levels with depth. The alloy's order has two planes of pure Si and two of half Ge in turn, which a trend with depth will follow. The three planes beside interface 2 have no Ge."}, {"for": ["H₂", "H₂O", "NH₃"], "about": "Plane-wave PAW DFT, with waves that fade out about a cutoff of 510 eV and end at 561, the one k-point (¼, ¼, ¼) and 0.01 eV of Gaussian smearing. A learned potential proposed each route, and r²SCAN and HSE06 each relaxed its ends and its elastic band, unless a member's note says otherwise. The other hybrids are single points on HSE06's path, and the other functionals on r²SCAN's. Each member has its own lowest route, so the partner atoms can differ, as well as what the series changes. A route has a start and an end. Each is this route's own local minimum, with the reactants or the products side by side, and their lowest form can lie well under it. Against 10 measured activation energies of H₂'s reaction with dangling bonds and of the H's loss, with zero-point terms, HSE06 was 0.35 eV off on average (16% of their size). That missed our marks, but beat predicting no change between like cases. The others' mean misses were: HISS 0.36 eV (17%), r²SCAN 0.39 eV (18%). At the Si and Ge of a channel, its barriers counted from H₂ in the gas were on average 0.33 eV too low (21%), and its energies to free an H atom 0.48 eV too high (18%). Some of the measured barriers count from H₂ dissolved in the oxide, which could move that first error by 0.1 eV (6%) either way. Those are all in Si, SiGe, SiC or SiO₂, and no other material's, passivant's or step's energy was checked. On SiO₂ on strained Si₀.₇₅Ge₀.₂₅(001): The disorder of so small a cell leaves a built-in field of about 0.5 V/nm in the film, in HSE06, which shifts its levels with depth. The alloy's order has two planes of pure Si and two of half Ge in turn, which a trend with depth will follow. The three planes beside interface 2 have no Ge."}], "members": [{"member": "HCl", "HSE06": 1.18, "HISS": 1.34, "r²SCAN": 1.12, "r²SCAN+rVV10": 1.11, "RPBE": 1.05}, {"member": "HF", "note": "In r²SCAN another route's start, with the reactants placed otherwise, lies 0.15 eV under this one's, so the barrier from there is that much higher. In r²SCAN another route's end, with the products placed otherwise, lies 0.62 eV under this one's, so the barrier from there is that much higher.", "HSE06": 1.63, "HISS": 1.76, "r²SCAN": 1.51, "r²SCAN+rVV10": 1.51, "RPBE": 1.4}, {"member": "H₂", "HSE06": 2.59, "HISS": 2.81, "r²SCAN": 2.53, "r²SCAN+rVV10": 2.52, "RPBE": 2.43}, {"member": "H₂O", "note": "In r²SCAN another route's end, with the products placed otherwise, lies 0.62 eV under this one's, so the barrier from there is that much higher.", "HSE06": 2.15, "HISS": 2.35, "r²SCAN": 2.07, "r²SCAN+rVV10": 2.05, "RPBE": 1.98}, {"member": "NH₃", "note": "In HSE06 and r²SCAN the step between the relaxed ends differs from its name, as Si125–N210 also forms. In HSE06 and r²SCAN the program warned that an end may lie above its minimum, which would make the barrier from it too low. In HSE06 the path dips at least 0.19 eV under its start on that side of the top, so the barrier from that dip is higher.", "HSE06": 1.86, "HISS": 2.0, "r²SCAN": 1.89, "r²SCAN+rVV10": 1.86, "RPBE": 1.95}], "agreement": {"margin": 0.05, "all methods": {"on_each_member's_sign": {"agree": 5, "disagree": 0}, "on_each_pair's_order": {"agree": 9, "disagree": 0, "too_close_to_tell": 1}}, "HISS against HSE06": {"on_each_member's_sign": {"agree": 5, "disagree": 0}, "on_each_pair's_order": {"agree": 10, "disagree": 0}, "mean_difference": 0.17, "mean_absolute_difference_as_percent_of_the_mean_size": 9.0, "mean_absolute_difference_in_changes_between_members_as_percent_of_their_mean_size": 7.2}, "r²SCAN against HSE06": {"on_each_member's_sign": {"agree": 5, "disagree": 0}, "on_each_pair's_order": {"agree": 10, "disagree": 0}, "mean_difference": -0.058, "mean_absolute_difference_as_percent_of_the_mean_size": 3.7, "mean_absolute_difference_in_changes_between_members_as_percent_of_their_mean_size": 9.6}, "r²SCAN+rVV10 against HSE06": {"on_each_member's_sign": {"agree": 5, "disagree": 0}, "on_each_pair's_order": {"agree": 10, "disagree": 0}, "mean_difference": -0.072, "mean_absolute_difference_as_percent_of_the_mean_size": 3.8, "mean_absolute_difference_in_changes_between_members_as_percent_of_their_mean_size": 8.1}, "RPBE against HSE06": {"on_each_member's_sign": {"agree": 5, "disagree": 0}, "on_each_pair's_order": {"agree": 9, "disagree": 0, "too_close_to_tell": 1}, "mean_difference": -0.12, "mean_absolute_difference_as_percent_of_the_mean_size": 8.3, "mean_absolute_difference_in_changes_between_members_as_percent_of_their_mean_size": 20.4}}}, {"quantity": "the reverse barrier, in eV", "methods_and_checks": [{"for": ["HCl", "HF"], "about": "Plane-wave PAW DFT, with waves that fade out about a cutoff of 510 eV and end at 561, the one k-point (¼, ¼, ¼) and 0.01 eV of Gaussian smearing. A learned potential proposed each route, and r²SCAN and HSE06 each relaxed its ends and its elastic band, unless a member's note says otherwise. The other hybrids are single points on HSE06's path, and the other functionals on r²SCAN's. Each member has its own lowest route, so the partner atoms can differ, as well as what the series changes. A route has a start and an end. Each is this route's own local minimum, with the reactants or the products side by side, and their lowest form can lie well under it. A site alone was relaxed once from the clean stack's structure, with no search for lower forms. Against 10 measured activation energies of H₂'s reaction with dangling bonds and of the H's loss, with zero-point terms, HSE06 was 0.35 eV off on average (16% of their size). That missed our marks, but beat predicting no change between like cases. The others' mean misses were: HISS 0.36 eV (17%), r²SCAN 0.39 eV (18%). At the Si and Ge of a channel, its barriers counted from H₂ in the gas were on average 0.33 eV too low (21%), and its energies to free an H atom 0.48 eV too high (18%). Some of the measured barriers count from H₂ dissolved in the oxide, which could move that first error by 0.1 eV (6%) either way. Those are all in Si, SiGe, SiC or SiO₂, and no other material's, passivant's or step's energy was checked. On SiO₂ on strained Si₀.₇₅Ge₀.₂₅(001): The disorder of so small a cell leaves a built-in field of about 0.5 V/nm in the film, in HSE06, which shifts its levels with depth. The alloy's order has two planes of pure Si and two of half Ge in turn, which a trend with depth will follow. The three planes beside interface 2 have no Ge."}, {"for": ["H₂", "H₂O", "NH₃"], "about": "Plane-wave PAW DFT, with waves that fade out about a cutoff of 510 eV and end at 561, the one k-point (¼, ¼, ¼) and 0.01 eV of Gaussian smearing. A learned potential proposed each route, and r²SCAN and HSE06 each relaxed its ends and its elastic band, unless a member's note says otherwise. The other hybrids are single points on HSE06's path, and the other functionals on r²SCAN's. Each member has its own lowest route, so the partner atoms can differ, as well as what the series changes. A route has a start and an end. Each is this route's own local minimum, with the reactants or the products side by side, and their lowest form can lie well under it. Against 10 measured activation energies of H₂'s reaction with dangling bonds and of the H's loss, with zero-point terms, HSE06 was 0.35 eV off on average (16% of their size). That missed our marks, but beat predicting no change between like cases. The others' mean misses were: HISS 0.36 eV (17%), r²SCAN 0.39 eV (18%). At the Si and Ge of a channel, its barriers counted from H₂ in the gas were on average 0.33 eV too low (21%), and its energies to free an H atom 0.48 eV too high (18%). Some of the measured barriers count from H₂ dissolved in the oxide, which could move that first error by 0.1 eV (6%) either way. Those are all in Si, SiGe, SiC or SiO₂, and no other material's, passivant's or step's energy was checked. On SiO₂ on strained Si₀.₇₅Ge₀.₂₅(001): The disorder of so small a cell leaves a built-in field of about 0.5 V/nm in the film, in HSE06, which shifts its levels with depth. The alloy's order has two planes of pure Si and two of half Ge in turn, which a trend with depth will follow. The three planes beside interface 2 have no Ge."}], "members": [{"member": "HCl", "HSE06": 0.92, "HISS": 1.04, "r²SCAN": 0.92, "r²SCAN+rVV10": 0.92, "RPBE": 0.79}, {"member": "HF", "note": "In r²SCAN another route's start, with the reactants placed otherwise, lies 0.15 eV under this one's, so the barrier from there is that much higher. In r²SCAN another route's end, with the products placed otherwise, lies 0.62 eV under this one's, so the barrier from there is that much higher.", "HSE06": 1.51, "HISS": 1.7, "r²SCAN": 1.5, "r²SCAN+rVV10": 1.49, "RPBE": 1.22}, {"member": "H₂", "HSE06": 2.74, "HISS": 2.93, "r²SCAN": 2.68, "r²SCAN+rVV10": 2.66, "RPBE": 2.71}, {"member": "H₂O", "note": "In r²SCAN another route's end, with the products placed otherwise, lies 0.62 eV under this one's, so the barrier from there is that much higher.", "HSE06": 1.49, "HISS": 1.68, "r²SCAN": 1.48, "r²SCAN+rVV10": 1.47, "RPBE": 1.32}, {"member": "NH₃", "note": "In HSE06 and r²SCAN the step between the relaxed ends differs from its name, as Si125–N210 also forms. In HSE06 and r²SCAN the program warned that an end may lie above its minimum, which would make the barrier from it too low. In HSE06 the path dips at least 0.19 eV under its start on that side of the top, so the barrier from that dip is higher.", "HSE06": 1.7, "HISS": 1.83, "r²SCAN": 1.72, "r²SCAN+rVV10": 1.71, "RPBE": 1.68}], "agreement": {"margin": 0.05, "all methods": {"on_each_member's_sign": {"agree": 5, "disagree": 0}, "on_each_pair's_order": {"agree": 9, "disagree": 0, "too_close_to_tell": 1}}, "HISS against HSE06": {"on_each_member's_sign": {"agree": 5, "disagree": 0}, "on_each_pair's_order": {"agree": 9, "disagree": 0, "too_close_to_tell": 1}, "mean_difference": 0.164, "mean_absolute_difference_as_percent_of_the_mean_size": 9.8, "mean_absolute_difference_in_changes_between_members_as_percent_of_their_mean_size": 5.2}, "r²SCAN against HSE06": {"on_each_member's_sign": {"agree": 5, "disagree": 0}, "on_each_pair's_order": {"agree": 9, "disagree": 0, "too_close_to_tell": 1}, "mean_difference": -0.012, "mean_absolute_difference_as_percent_of_the_mean_size": 1.2, "mean_absolute_difference_in_changes_between_members_as_percent_of_their_mean_size": 4.4}, "r²SCAN+rVV10 against HSE06": {"on_each_member's_sign": {"agree": 5, "disagree": 0}, "on_each_pair's_order": {"agree": 9, "disagree": 0, "too_close_to_tell": 1}, "mean_difference": -0.022, "mean_absolute_difference_as_percent_of_the_mean_size": 1.6, "mean_absolute_difference_in_changes_between_members_as_percent_of_their_mean_size": 5.2}, "RPBE against HSE06": {"on_each_member's_sign": {"agree": 5, "disagree": 0}, "on_each_pair's_order": {"agree": 9, "disagree": 0, "too_close_to_tell": 1}, "mean_difference": -0.128, "mean_absolute_difference_as_percent_of_the_mean_size": 7.7, "mean_absolute_difference_in_changes_between_members_as_percent_of_their_mean_size": 17.7}}}, {"quantity": "the reaction energy, in eV", "methods_and_checks": [{"for": ["HCl", "HF"], "about": "Plane-wave PAW DFT, with waves that fade out about a cutoff of 510 eV and end at 561, the one k-point (¼, ¼, ¼) and 0.01 eV of Gaussian smearing. A learned potential proposed each route, and r²SCAN and HSE06 each relaxed its ends and its elastic band, unless a member's note says otherwise. The other hybrids are single points on HSE06's path, and the other functionals on r²SCAN's. Each member has its own lowest route, so the partner atoms can differ, as well as what the series changes. A route has a start and an end. Each is this route's own local minimum, with the reactants or the products side by side, and their lowest form can lie well under it. A site alone was relaxed once from the clean stack's structure, with no search for lower forms. Against 10 measured activation energies of H₂'s reaction with dangling bonds and of the H's loss, with zero-point terms, HSE06 was 0.35 eV off on average (16% of their size). That missed our marks, but beat predicting no change between like cases. The others' mean misses were: HISS 0.36 eV (17%), r²SCAN 0.39 eV (18%). At the Si and Ge of a channel, its barriers counted from H₂ in the gas were on average 0.33 eV too low (21%), and its energies to free an H atom 0.48 eV too high (18%). Some of the measured barriers count from H₂ dissolved in the oxide, which could move that first error by 0.1 eV (6%) either way. Those are all in Si, SiGe, SiC or SiO₂, and no other material's, passivant's or step's energy was checked. On SiO₂ on strained Si₀.₇₅Ge₀.₂₅(001): The disorder of so small a cell leaves a built-in field of about 0.5 V/nm in the film, in HSE06, which shifts its levels with depth. The alloy's order has two planes of pure Si and two of half Ge in turn, which a trend with depth will follow. The three planes beside interface 2 have no Ge."}, {"for": ["H₂", "H₂O", "NH₃"], "about": "Plane-wave PAW DFT, with waves that fade out about a cutoff of 510 eV and end at 561, the one k-point (¼, ¼, ¼) and 0.01 eV of Gaussian smearing. A learned potential proposed each route, and r²SCAN and HSE06 each relaxed its ends and its elastic band, unless a member's note says otherwise. The other hybrids are single points on HSE06's path, and the other functionals on r²SCAN's. Each member has its own lowest route, so the partner atoms can differ, as well as what the series changes. A route has a start and an end. Each is this route's own local minimum, with the reactants or the products side by side, and their lowest form can lie well under it. Against 10 measured activation energies of H₂'s reaction with dangling bonds and of the H's loss, with zero-point terms, HSE06 was 0.35 eV off on average (16% of their size). That missed our marks, but beat predicting no change between like cases. The others' mean misses were: HISS 0.36 eV (17%), r²SCAN 0.39 eV (18%). At the Si and Ge of a channel, its barriers counted from H₂ in the gas were on average 0.33 eV too low (21%), and its energies to free an H atom 0.48 eV too high (18%). Some of the measured barriers count from H₂ dissolved in the oxide, which could move that first error by 0.1 eV (6%) either way. Those are all in Si, SiGe, SiC or SiO₂, and no other material's, passivant's or step's energy was checked. On SiO₂ on strained Si₀.₇₅Ge₀.₂₅(001): The disorder of so small a cell leaves a built-in field of about 0.5 V/nm in the film, in HSE06, which shifts its levels with depth. The alloy's order has two planes of pure Si and two of half Ge in turn, which a trend with depth will follow. The three planes beside interface 2 have no Ge."}], "members": [{"member": "HCl", "HSE06": 0.26, "HISS": 0.3, "r²SCAN": 0.2, "r²SCAN+rVV10": 0.19, "RPBE": 0.26}, {"member": "HF", "note": "In r²SCAN another route's start, with the reactants placed otherwise, lies 0.15 eV under this one's, so the barrier from there is that much higher. In r²SCAN another route's end, with the products placed otherwise, lies 0.62 eV under this one's, so the barrier from there is that much higher.", "HSE06": 0.11, "HISS": 0.06, "r²SCAN": 0.02, "r²SCAN+rVV10": 0.02, "RPBE": 0.18}, {"member": "H₂", "HSE06": -0.15, "HISS": -0.11, "r²SCAN": -0.15, "r²SCAN+rVV10": -0.14, "RPBE": -0.28}, {"member": "H₂O", "note": "In r²SCAN another route's end, with the products placed otherwise, lies 0.62 eV under this one's, so the barrier from there is that much higher.", "HSE06": 0.65, "HISS": 0.67, "r²SCAN": 0.59, "r²SCAN+rVV10": 0.59, "RPBE": 0.65}, {"member": "NH₃", "note": "In HSE06 and r²SCAN the step between the relaxed ends differs from its name, as Si125–N210 also forms. In HSE06 and r²SCAN the program warned that an end may lie above its minimum, which would make the barrier from it too low. In HSE06 the path dips at least 0.19 eV under its start on that side of the top, so the barrier from that dip is higher.", "HSE06": 0.17, "HISS": 0.17, "r²SCAN": 0.16, "r²SCAN+rVV10": 0.15, "RPBE": 0.27}], "agreement": {"margin": 0.05, "all methods": {"on_each_member's_sign": {"agree": 4, "disagree": 0, "too_close_to_tell": 1}, "on_each_pair's_order": {"agree": 9, "disagree": 0, "too_close_to_tell": 1}}, "HISS against HSE06": {"on_each_member's_sign": {"agree": 5, "disagree": 0}, "on_each_pair's_order": {"agree": 10, "disagree": 0}, "mean_difference": 0.01, "mean_absolute_difference_as_percent_of_the_mean_size": 11.2, "mean_absolute_difference_in_changes_between_members_as_percent_of_their_mean_size": 12.6}, "r²SCAN against HSE06": {"on_each_member's_sign": {"agree": 4, "disagree": 0, "too_close_to_tell": 1}, "on_each_pair's_order": {"agree": 9, "disagree": 0, "too_close_to_tell": 1}, "mean_difference": -0.044, "mean_absolute_difference_as_percent_of_the_mean_size": 16.4, "mean_absolute_difference_in_changes_between_members_as_percent_of_their_mean_size": 13.1}, "r²SCAN+rVV10 against HSE06": {"on_each_member's_sign": {"agree": 4, "disagree": 0, "too_close_to_tell": 1}, "on_each_pair's_order": {"agree": 9, "disagree": 0, "too_close_to_tell": 1}, "mean_difference": -0.046, "mean_absolute_difference_as_percent_of_the_mean_size": 18.7, "mean_absolute_difference_in_changes_between_members_as_percent_of_their_mean_size": 14.3}, "RPBE against HSE06": {"on_each_member's_sign": {"agree": 5, "disagree": 0}, "on_each_pair's_order": {"agree": 9, "disagree": 0, "too_close_to_tell": 1}, "mean_difference": 0.008, "mean_absolute_difference_as_percent_of_the_mean_size": 22.4, "mean_absolute_difference_in_changes_between_members_as_percent_of_their_mean_size": 30.3}}}, {"quantity": "the top's height over the separated reactants, with the site neutral, any molecule in the gas and any carrier at the band edge of Si₀.₇₅Ge₀.₂₅, in eV", "methods_and_checks": [{"for": ["HCl", "HF"], "about": "Plane-wave PAW DFT, with waves that fade out about a cutoff of 510 eV and end at 561, the one k-point (¼, ¼, ¼) and 0.01 eV of Gaussian smearing. A learned potential proposed each route, and r²SCAN and HSE06 each relaxed its ends and its elastic band, unless a member's note says otherwise. The other hybrids are single points on HSE06's path, and the other functionals on r²SCAN's. Each member has its own lowest route, so the partner atoms can differ, as well as what the series changes. A route has a start and an end. Each is this route's own local minimum, with the reactants or the products side by side, and their lowest form can lie well under it. A site alone was relaxed once from the clean stack's structure, with no search for lower forms. Against 10 measured activation energies of H₂'s reaction with dangling bonds and of the H's loss, with zero-point terms, HSE06 was 0.35 eV off on average (16% of their size). That missed our marks, but beat predicting no change between like cases. The others' mean misses were: HISS 0.36 eV (17%), r²SCAN 0.39 eV (18%). At the Si and Ge of a channel, its barriers counted from H₂ in the gas were on average 0.33 eV too low (21%), and its energies to free an H atom 0.48 eV too high (18%). Some of the measured barriers count from H₂ dissolved in the oxide, which could move that first error by 0.1 eV (6%) either way. Those are all in Si, SiGe, SiC or SiO₂, and no other material's, passivant's or step's energy was checked. On SiO₂ on strained Si₀.₇₅Ge₀.₂₅(001): The disorder of so small a cell leaves a built-in field of about 0.5 V/nm in the film, in HSE06, which shifts its levels with depth. The alloy's order has two planes of pure Si and two of half Ge in turn, which a trend with depth will follow. The three planes beside interface 2 have no Ge."}, {"for": ["H₂", "H₂O", "NH₃"], "about": "Plane-wave PAW DFT, with waves that fade out about a cutoff of 510 eV and end at 561, the one k-point (¼, ¼, ¼) and 0.01 eV of Gaussian smearing. A learned potential proposed each route, and r²SCAN and HSE06 each relaxed its ends and its elastic band, unless a member's note says otherwise. The other hybrids are single points on HSE06's path, and the other functionals on r²SCAN's. Each member has its own lowest route, so the partner atoms can differ, as well as what the series changes. A route has a start and an end. Each is this route's own local minimum, with the reactants or the products side by side, and their lowest form can lie well under it. Against 10 measured activation energies of H₂'s reaction with dangling bonds and of the H's loss, with zero-point terms, HSE06 was 0.35 eV off on average (16% of their size). That missed our marks, but beat predicting no change between like cases. The others' mean misses were: HISS 0.36 eV (17%), r²SCAN 0.39 eV (18%). At the Si and Ge of a channel, its barriers counted from H₂ in the gas were on average 0.33 eV too low (21%), and its energies to free an H atom 0.48 eV too high (18%). Some of the measured barriers count from H₂ dissolved in the oxide, which could move that first error by 0.1 eV (6%) either way. Those are all in Si, SiGe, SiC or SiO₂, and no other material's, passivant's or step's energy was checked. On SiO₂ on strained Si₀.₇₅Ge₀.₂₅(001): The disorder of so small a cell leaves a built-in field of about 0.5 V/nm in the film, in HSE06, which shifts its levels with depth. The alloy's order has two planes of pure Si and two of half Ge in turn, which a trend with depth will follow. The three planes beside interface 2 have no Ge."}], "members": [{"member": "HCl", "HSE06": 2.05, "HISS": 2.08, "r²SCAN": 1.75, "r²SCAN+rVV10": 1.45, "RPBE": 2.49}, {"member": "HF", "note": "In r²SCAN another route's start, with the reactants placed otherwise, lies 0.15 eV under this one's, so the barrier from there is that much higher. In r²SCAN another route's end, with the products placed otherwise, lies 0.62 eV under this one's, so the barrier from there is that much higher.", "HSE06": 1.71, "HISS": 1.78, "r²SCAN": 1.4, "r²SCAN+rVV10": 1.25, "RPBE": 1.82}, {"member": "H₂", "HSE06": 2.77, "HISS": 2.93, "r²SCAN": 2.64, "r²SCAN+rVV10": 2.54, "RPBE": 2.86}, {"member": "H₂O", "note": "In r²SCAN another route's end, with the products placed otherwise, lies 0.62 eV under this one's, so the barrier from there is that much higher.", "HSE06": 2.16, "HISS": 2.27, "r²SCAN": 1.86, "r²SCAN+rVV10": 1.64, "RPBE": 2.46}, {"member": "NH₃", "note": "In HSE06 and r²SCAN the step between the relaxed ends differs from its name, as Si125–N210 also forms. In HSE06 and r²SCAN the program warned that an end may lie above its minimum, which would make the barrier from it too low. In HSE06 the path dips at least 0.19 eV under its start on that side of the top, so the barrier from that dip is higher.", "HSE06": 1.91, "HISS": 2.0, "r²SCAN": 1.69, "r²SCAN+rVV10": 1.42, "RPBE": 2.35}], "agreement": {"margin": 0.05, "all methods": {"on_each_member's_sign": {"agree": 5, "disagree": 0}, "on_each_pair's_order": {"agree": 8, "disagree": 0, "too_close_to_tell": 2}}, "HISS against HSE06": {"on_each_member's_sign": {"agree": 5, "disagree": 0}, "on_each_pair's_order": {"agree": 10, "disagree": 0}, "mean_difference": 0.092, "mean_absolute_difference_as_percent_of_the_mean_size": 4.3, "mean_absolute_difference_in_changes_between_members_as_percent_of_their_mean_size": 12.7}, "r²SCAN against HSE06": {"on_each_member's_sign": {"agree": 5, "disagree": 0}, "on_each_pair's_order": {"agree": 10, "disagree": 0}, "mean_difference": -0.252, "mean_absolute_difference_as_percent_of_the_mean_size": 11.9, "mean_absolute_difference_in_changes_between_members_as_percent_of_their_mean_size": 18.6}, "r²SCAN+rVV10 against HSE06": {"on_each_member's_sign": {"agree": 5, "disagree": 0}, "on_each_pair's_order": {"agree": 9, "disagree": 0, "too_close_to_tell": 1}, "mean_difference": -0.46, "mean_absolute_difference_as_percent_of_the_mean_size": 21.7, "mean_absolute_difference_in_changes_between_members_as_percent_of_their_mean_size": 33.8}, "RPBE against HSE06": {"on_each_member's_sign": {"agree": 5, "disagree": 0}, "on_each_pair's_order": {"agree": 9, "disagree": 0, "too_close_to_tell": 1}, "mean_difference": 0.276, "mean_absolute_difference_as_percent_of_the_mean_size": 13.0, "mean_absolute_difference_in_changes_between_members_as_percent_of_their_mean_size": 43.5}}}, {"quantity": "the reaction energy between the separated reactants and products, in eV", "methods_and_checks": ["Plane-wave PAW DFT, with waves that fade out about a cutoff of 510 eV and end at 561, the one k-point (¼, ¼, ¼) and 0.01 eV of Gaussian smearing. A learned potential proposed each route, and r²SCAN and HSE06 each relaxed its ends and its elastic band, unless a member's note says otherwise. The other hybrids are single points on HSE06's path, and the other functionals on r²SCAN's. Each member has its own lowest route, so the partner atoms can differ, as well as what the series changes. A route has a start and an end. Each is this route's own local minimum, with the reactants or the products side by side, and their lowest form can lie well under it. A site alone was relaxed once from the clean stack's structure, with no search for lower forms. Against 10 measured activation energies of H₂'s reaction with dangling bonds and of the H's loss, with zero-point terms, HSE06 was 0.35 eV off on average (16% of their size). That missed our marks, but beat predicting no change between like cases. The others' mean misses were: HISS 0.36 eV (17%), r²SCAN 0.39 eV (18%). At the Si and Ge of a channel, its barriers counted from H₂ in the gas were on average 0.33 eV too low (21%), and its energies to free an H atom 0.48 eV too high (18%). Some of the measured barriers count from H₂ dissolved in the oxide, which could move that first error by 0.1 eV (6%) either way. Those are all in Si, SiGe, SiC or SiO₂, and no other material's, passivant's or step's energy was checked. On SiO₂ on strained Si₀.₇₅Ge₀.₂₅(001): The disorder of so small a cell leaves a built-in field of about 0.5 V/nm in the film, in HSE06, which shifts its levels with depth. The alloy's order has two planes of pure Si and two of half Ge in turn, which a trend with depth will follow. The three planes beside interface 2 have no Ge."], "members": [{"member": "HCl", "HSE06": 0.29, "HISS": 0.26, "r²SCAN": 0.06, "r²SCAN+rVV10": -0.13, "RPBE": 0.57}, {"member": "HF", "note": "In r²SCAN another route's start, with the reactants placed otherwise, lies 0.15 eV under this one's, so the barrier from there is that much higher. In r²SCAN another route's end, with the products placed otherwise, lies 0.62 eV under this one's, so the barrier from there is that much higher.", "HSE06": -0.62, "HISS": -0.65, "r²SCAN": -0.85, "r²SCAN+rVV10": -0.9, "RPBE": -0.58}], "agreement": {"margin": 0.05, "all methods": {"on_each_member's_sign": {"agree": 1, "disagree": 1}, "on_each_pair's_order": {"agree": 1, "disagree": 0}}, "HISS against HSE06": {"on_each_member's_sign": {"agree": 2, "disagree": 0}, "on_each_pair's_order": {"agree": 1, "disagree": 0}, "mean_difference": -0.03, "mean_absolute_difference_as_percent_of_the_mean_size": 6.6, "mean_absolute_difference_in_changes_between_members_as_percent_of_their_mean_size": 0.0}, "r²SCAN against HSE06": {"on_each_member's_sign": {"agree": 2, "disagree": 0}, "on_each_pair's_order": {"agree": 1, "disagree": 0}, "mean_difference": -0.23, "mean_absolute_difference_as_percent_of_the_mean_size": 50.5, "mean_absolute_difference_in_changes_between_members_as_percent_of_their_mean_size": 0.0}, "r²SCAN+rVV10 against HSE06": {"on_each_member's_sign": {"agree": 1, "disagree": 1}, "on_each_pair's_order": {"agree": 1, "disagree": 0}, "mean_difference": -0.35, "mean_absolute_difference_as_percent_of_the_mean_size": 76.9, "mean_absolute_difference_in_changes_between_members_as_percent_of_their_mean_size": 15.4}, "RPBE against HSE06": {"on_each_member's_sign": {"agree": 2, "disagree": 0}, "on_each_pair's_order": {"agree": 1, "disagree": 0}, "mean_difference": 0.16, "mean_absolute_difference_as_percent_of_the_mean_size": 35.2, "mean_absolute_difference_in_changes_between_members_as_percent_of_their_mean_size": 26.4}}}]}